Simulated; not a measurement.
{"formula": "SrPdAuGa2", "space_group": "I-4m2", "property": "Mössbauer parameters", "of": {"nucleus": "197Au"}, "method": {"name": "r²SCAN", "program": "dft", "known_error": "Those of linear gold(I) were 11 to 38% too small, and those of square-planar gold(III) up to 1.9 mm/s off, most of all where the measured one is near zero."}, "notes": ["Spin–orbit coupling is left out, which can move the gradients at and beside Au. In our tests it moved some heavy elements' by next to nothing, and Bi's in Bi₂Se₃ by over half.", "The line was fitted to shifts from −1.47 to +2.45 mm/s, so one outside that range may be further off."], "structure": {"cell": {"a": 4.559, "c": 10.028}, "sites": [["Sr", "2a", 0, 0, 0], ["Pd", "2c", 0, 0.5, 0.25], ["Au", "2d", 0, 0.5, 0.75], ["Ga", "4e", 0, 0, 0.3685]], "relaxed_in": "r²SCAN", "starting_structure": "a calculated one from the Alexandria database"}, "values": {"sites": {"Au": {"isomer_shift_mm_per_s": null, "quadrupole_splitting_mm_per_s": 1.04, "Vzz_1e21_V_per_m2": 9.81, "asymmetry": 0, "Vzz_axis": "along c"}}}, "ground_state": {"method": "r²SCAN", "program": "dft", "energy_above_hull_meV_per_atom": 41, "magnetic_order": "none"}, "notes_on_the_results": {"notes": ["The parameters are for atoms at rest. Velocities are for the γ ray of 77.3 keV. The splitting has the sign of eQVzz, for the ground level's tabulated quadrupole moment Q of +547 mb (Stone, IAEA, INDC(NDS)-0833, 2021).", "At Au the isomer shift comes out as +3.85 mm/s.", "By Löwdin's projections in the DFT code, Au's d orbitals hold 9.58 electrons, and dxy + dx²−y² − (dxz + dyz)/2 − dz² is −0.03, with z along the axis of Vzz. These counts move charge from anions to cations, so they compare only between sites with like neighbours, and to about 0.03 electron. A positive imbalance makes Vzz more positive, but uneven p orbitals, which aren't counted, often outweigh it.", "The isomer shift is against a source in Pt, from the density at the nucleus by a straight line that is fitted to the measured shifts of 12 sites. It misses those by nearly a fifth of their range, so the shift isn't given as a value.", "The remaining notes are on the crystal's structure and ground state.", "The crystal lies 41 meV per atom above another structure of this formula, one from OQMD in space group P4/nmm."]}, "run_times": {"this_property": ["r²SCAN single point with electric field gradients (5 atoms, 3,888 k-points): 81 s on 4 vCPUs (Intel Xeon).", "r²SCAN single point with electric field gradients on a coarser k-mesh as a check (5 atoms, 2,025 k-points): 33 s on 4 vCPUs (Intel Xeon).", "r²SCAN single point (5 atoms, 864 k-points): 29 s on 4 vCPUs (Intel Xeon).", "Together these used 9.5 vCPU-minutes."]}}